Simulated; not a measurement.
{"formula": "Zr2Au2In", "space_group": "P4/mbm", "property": "orbital make-up of the electronic states", "method": {"name": "r²SCAN, with Löwdin's projections of the states", "program": "our DFT code", "known_error": "In our tests on 61 crystals, our DFT code and VASP agreed within 0.05 eV on a centre and 1 point on a share nine times in ten, but another choice of orbitals often changes a share by 10 to 60% of itself, and typically moves a centre by 0.1 eV, or by 0.3 for an early metal's d and 0.7 for a metal's p."}, "notes": ["Our DFT code projects the states on free atoms' orbitals, made orthogonal by Löwdin's method, and our own script averages over energy, so counts and shares are approximate.", "A shell's centre is the mean energy of the middle 80% of its filled states, over all its element's atoms, and its marks are the means around their 10% and 90% points. Its count includes its share of the bonds, so a formally empty shell has one too.", "Energies are from the Fermi level, and states are counted down to −12 eV, or −17 for Zr 4d, In 5s and In 5p. A shell may have gaps between its marks, so its centre is a mean and needn't be a level. Weight in a distant band can pull a mark far out, and the centre too.", "Densities of states are of both spins, and are converged to about 5%, except beside narrow peaks and in dips. Those at the Fermi level are averaged over about 0.1 eV, so beside a steep edge they take in its tail.", "The rest of the states lies in shells that aren't named, such as most elements' outer s, or in no orbital, as between the atoms. Most metals' empty p shells aren't projected on, so their neighbours' counts and shares take in part of that weight.", "These states are calculated without spin–orbit coupling, which would split Au 5d and In 5p.", "The remaining notes are on the crystal's structure and ground state.", "A real form can lie above another if it is made at high pressure or temperature. DFT can also misrank two forms, as r²SCAN puts rutile above anatase, and hcp Co above bcc."], "values": {"filled_shells": {"Zr 4d": {"electrons_per_atom": 3.1, "centre_eV": -2.47, "lower_mark_eV": -6.4, "upper_mark_eV": -0.3}, "Au 5d": {"electrons_per_atom": 9.5, "centre_eV": -5.7, "lower_mark_eV": -6.8, "upper_mark_eV": -4.4}, "In 5s": {"electrons_per_atom": 1.2, "centre_eV": -6.25, "lower_mark_eV": -8.4, "upper_mark_eV": -2.6}, "In 5p": {"electrons_per_atom": 2.5, "centre_eV": -3.04, "lower_mark_eV": -6.6, "upper_mark_eV": -0.8}}, "states_at_the_fermi_level_per_eV_per_atom": 0.5, "mean_states_per_eV_per_atom_in_ranges_from_the_fermi_level": {"−1.5 to 0 eV": 0.63, "−0.3 to 0 eV": 0.56, "0 to 0.3 eV": 0.59, "0 to 1.5 eV": 0.74}, "shares_at_the_fermi_level_percent": {"Zr 4d": 73, "Au 5d": 7, "In 5p": 6, "In 5s": 1, "the rest": 13}, "states_at_the_fermi_level_per_eV_per_atom_of_its_element": {"Zr 4d": 0.92, "Au 5d": 0.092, "In 5s": 0.036, "In 5p": 0.14}}, "structure": {"cell": {"a": 7.482, "c": 3.681}, "sites": [["Zr", "4g", 0.1715, 0.6715, 0], ["Au", "4h", 0.3704, 0.8704, 0.5], ["In", "2b", 0, 0, 0.5]], "relaxed_in": "r²SCAN", "starting_structure": "a calculated one from the Materials Project"}, "ground_state": {"method": "r²SCAN", "program": "our DFT code", "energy_above_hull_meV_per_atom": 45, "magnetic_order": "none"}, "notes_on_the_results": {"notes": ["Within 1.5 eV of the Fermi level the density of states, per eV and atom and averaged over about 0.1 eV, is highest (1.04) at +0.50 eV. It stays above half of that from +0.12 to +0.68 eV. Within 1.5 eV of the Fermi level it is lowest (0.35) at +0.80 eV.", "The remaining notes are on the crystal's structure and ground state.", "The crystal lies 45 meV per atom above another structure of this formula, one from the Materials Project in space group P4_2/mnm."]}, "run_times": {"this_property": ["Our DFT code, r²SCAN single point with density of states (10 atoms, 250 k-points, 1,458-point k-mesh for the density of states): 19 s on 16 vCPUs (AMD EPYC)."]}}